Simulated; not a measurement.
{"formula": "Zr2Mo3Mn", "space_group": "R-3m", "property": "altermagnetism and spin splitting", "method": {"name": "r²SCAN", "program": "dft", "known_error": "Its classing of a given order agreed with a second analysis for all 137 antiferromagnets in our tests, so it is as sure as the calculated order and structure."}, "notes": ["The remaining notes are on the crystal's structure and ground state.", "r²SCAN can give a metal moments that are too large, or that the real one lacks, and can choose the wrong order."], "structure": {"cell": {"a": 5.256, "c": 13.33}, "sites": [["Zr", "6c", 0, 0, 0.375], ["Mo", "9d", 0.5, 0, 0.5], ["Mn", "3a", 0, 0, 0]], "relaxed_in": "r²SCAN", "starting_structure": "a calculated one from the Alexandria database"}, "values": {"is_altermagnet": false, "largest_spin_moment_within_a_sphere_μB": 3.08}, "ground_state": {"method": "r²SCAN", "program": "dft", "energy_above_hull_meV_per_atom": 25, "magnetic_order": "antiferromagnetic"}, "notes_on_the_results": {"notes": ["In the calculated order, spins are parallel out to 5.26 Å, and opposed in all of the Mn–Mn pairs at 5.38 Å and in all at 7.52 Å. The real crystal's pattern can be another.", "It isn't an altermagnet, since a translation takes one spin's atoms to the other's, which makes the two spins' bands the same at every k-point. None of the orders that were searched is one."]}}